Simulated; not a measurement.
{"property": "adsorption energy", "adsorbate": "SiH2Cl2", "adsorbate_name": "dichlorosilane", "adsorbate_formula": "H2Cl2Si", "surface": "bare α-Al₂O₃(1-102)", "series": ["Adsorption of the chlorosilanes on bare α-Al₂O₃(1-102), changing the number of Cl", "Adsorption of SiH2Cl2 on bare Al₂O₃, changing its form and face", "Adsorption of SiH2Cl2 on α-Al₂O₃(1-102), changing how the surface is ended"], "definition": "The energy of the slab with one adsorbate, less those of the relaxed clean slab and the free adsorbate, so that a negative one means binding. It has no zero-point, thermal or spin–orbit term.", "method": "Plane-wave PAW DFT, with a dipole correction and Gaussian smearing of 0.01 eV, extrapolated to none. r²SCAN+rVV10 relaxed the slabs at a cutoff of 570 eV with the Γ point. rev-vdW-DF2, RPBE-D3, HSE06-D3 and ωB97M-V are self-consistent single points on those structures, at 510 eV (570 for ωB97M-V). D3 is the dftd3 library's, with zero damping for RPBE and Becke–Johnson damping for HSE06. The free adsorbate is in a box, at Γ. The DFT code's cutoffs are the middle of a smooth edge, and its single points have its search for lower electronic states. The slab's runs have no spin, and that with the adsorbate was tested for a magnetic state.", "slab": "The slab was cut from the bulk crystal, with 3 layers of five planes, of which the lowest is held. Its back is bare and relaxed. Its cell has 90 O and 60 Al, and one adsorbate on one side, which is 0.82 per nm².", "search": "The learned potential PET-MAD with D3 proposed poses from 80 starts and 48 further moves. DFT took a few steps in 8 trials, and went on to relax 4. The search was for the whole molecule, and didn't look for its reactions, whose products may lie much lower. Starts were put in contact, so a barrier may lie between the gas and a structure here.", "known_errors": "Against 25 measured energies of small molecules on bare MgO, TiO₂ and ZnO, r²SCAN+rVV10 passed our check. It missed them by 0.12 eV on average (20% of their mean), always binding too strongly, and changes between like cases by 0.08 eV (23%). The other methods' errors in the energies were 9% in rev-vdW-DF2, 17% in RPBE-D3, 24% in HSE06-D3 and 19% in ωB97M-V. None of those adsorbates had Cl or Si, so this case counts as unchecked. In 76 adsorptions of molecules on silicon and, less often, its oxide and nitride, mostly weak ones, the mean differences from our values corrected to CCSD(T) were 8% (0.05 eV) for r²SCAN+rVV10, 10% for rev-vdW-DF2, 12% for ωB97M-V, 15% for RPBE-D3 and 17% for HSE06-D3. In 70 random cases, two searches that were at least as thorough as this one differed by over 0.05 eV in five (by up to 1.2 eV, or about 50%), and in a sixth only one of them found a minimum with the molecule whole. So a lower structure is missed in a few per cent or more. In 25 cases, 1.3 to 2 times the area moved the energy by 0.02 eV on average (1%), and 0.19 at most. In 27 cases on nine crystalline faces, a slab half as thick again moved it by 0.01 eV on average (1%) and 0.08 at most, but on rutile TiO₂(110) the thickness moved it by up to 0.3 eV (12%).", "adsorption_energy_eV": {"r²SCAN+rVV10": -2.23, "rev-vdW-DF2": -1.99, "RPBE-D3": -1.92, "HSE06-D3": -2.41, "ωB97M-V": -2.3}, "agreement": "The 5 functionals agree on the sign. They span 0.49 eV, or 22% of r²SCAN+rVV10's value.", "log10_of_the_desorption_rate_per_s": {"about": "Only an estimate, which takes the binding energy for the barrier. Its prefactor of 1e16 per second is assumed, and could be off by two or three powers of ten. Each 0.1 eV of error in the energy is about another, and r²SCAN+rVV10 mostly binds too strongly, so the true rate is probably higher, and may lie outside the range. A reaction may come first.", "150 °C": {"r²SCAN+rVV10": -11, "range_over_the_functionals": [-13, -7]}, "300 °C": {"r²SCAN+rVV10": -4, "range_over_the_functionals": [-5, -1]}}, "in_r²SCAN+rVV10": {"geometry": {"about": "A bond here is a distance within 0.4 Å of the sum of two covalent radii, or 0.3 Å with H.", "binding": "Its Si is bonded to 1 O of the surface; 2 of its Cl are each bonded to 1 Al of the surface.", "bonds_to_the_surface": {"adsorbate Si (which had bonds to 2 Cl and 2 H) to surface O (which had bonds to 3 Al)": {"ang": [1.68], "bond_index_ICOBI": [0.71]}, "adsorbate Cl (which had bonds to 1 Si) to surface Al (which had bonds to 5 O)": {"ang": [2.31, 2.34], "bond_index_ICOBI": [0.51, 0.5]}}, "height_of_its_lowest_Si_over_the_outermost_O_ang": 1.87, "its_most_changed_bonds_free_and_adsorbed_ang": {"Si–Cl": [[2.04, 2.377], [2.04, 2.305]], "Si–H": [[1.473, 1.462], [1.473, 1.466]]}, "largest_move_in_the_slab_but_for_H_ang": {"O": 0.26}, "shortest_distance_to_its_periodic_images_ang": 6.86}, "parts_of_the_energy_eV": {"straining_the_slab": 1.43, "straining_the_adsorbate": 3.0, "joining_the_two_in_those_shapes": -6.66}, "rVV10's_term_within_the_whole_eV": -0.4, "bader_charges_e": {"net_on_the_adsorbate's_atoms": -0.03, "at_its_closest_bonds_before_and_after": {"adsorbate Si (which had bonds to 2 Cl and 2 H)": [2.91, 2.94], "surface O (which had bonds to 3 Al)": [-1.7, -1.73], "adsorbate Cl (which had bonds to 1 Si)": [-0.78, -0.8], "surface Al (which had bonds to 5 O)": [2.58, 2.58]}}, "dipole_of_the_free_adsorbate_debye": 1.12, "shift_of_the_vacuum_level_on_adsorption_eV": 0.32, "vibrations": {"about": "Harmonic and unscaled. The slab is fixed but for atoms bonded to the adsorbate (unless 6.5 or more times as heavy as their partner), so some modes are partly the slab's. The zero-point change is with all of it fixed. The adsorbed list has only modes with over 12% of their kinetic energy on the adsorbate, so it may lack the Si–O and Al–Cl stretching against the surface, in which mostly the slab's lighter atom moves. Modes against the surface are rough, and those under 100 cm⁻¹ aren't listed.", "free_per_cm": [2277, 2264, 956, 874, 713, 596, 584, 522, 186], "adsorbed_per_cm": [2322, 2280, 938, 889, 868, 810, 642, 393, 379, 362, 271, 265, 212, 209, 186, 175, 119], "change_of_zero_point_energy_on_adsorption_eV": 0.06}, "other_relaxed_structures": [{"binding": "Its Si is bonded to 1 O of the surface; 2 of its Cl are each bonded to 1 Al of the surface.", "closest_bonds": ["adsorbate Si (which had bonds to 2 Cl and 2 H) to surface O (which had bonds to 3 Al), 1.67 Å", "adsorbate Cl (which had bonds to 1 Si) to surface Al (which had bonds to 5 O), 2.32 Å"], "energy_from_the_same_zero_eV": -2.16}, {"binding": "Its Si is bonded to 1 O of the surface; 1 of its Cl is bonded to 1 Al of the surface; 1 of its H is bonded to 1 Al of the surface.", "closest_bonds": ["adsorbate Si (which had bonds to 2 Cl and 2 H) to surface O (which had bonds to 3 Al), 1.66 Å", "adsorbate Cl (which had bonds to 1 Si) to surface Al (which had bonds to 5 O), 2.29 Å"], "energy_from_the_same_zero_eV": -1.87}, {"binding": "It is split into ClH2Si (bonded to the surface's Al and O) and Cl (bonded to the surface's Al). Within the adsorbate 1 Si–Cl bond opened.", "energy_from_the_same_zero_eV": -1.99}], "structure": {"about": "In Å, from the slab's nearest atom, with z along the outward normal.", "cell_ang": [[10.798, 0.0, 0.0], [0.674, 11.272, 0.0], [0.0, 0.0, 30.0]], "adsorbate": ["Si -0.06 -0.42 1.62", "H -0.68 -1.67 2.07", "H 0.42 0.61 2.55", "Cl -2.23 0.55 1.66", "Cl 2.00 -1.45 1.66"], "nearest_atoms_of_the_slab": ["O 0.00 0.00 0.00", "Al -1.89 -0.05 -0.54", "Al 2.45 -2.32 -0.47", "O -1.95 -1.87 -0.27", "O 2.18 -0.51 -1.21", "O 4.21 -2.27 -0.28", "O -1.95 1.72 -1.21", "Al 1.44 1.20 -0.71", "Al -1.08 -3.36 -0.67", "O -4.19 2.25 -0.29", "O 2.23 -4.13 -0.25", "O -3.65 -0.29 -1.21", "O 0.54 -2.53 -1.15", "O 0.49 2.62 -0.26", "Al 0.45 -0.90 -2.02", "Al -2.83 3.41 -0.66", "O 4.64 0.39 -0.29"]}}, "orbital_levels_from_the_vacuum_eV": {"about": "A thin slab's edges differ from a thick crystal's, and may be those of either face. An empty level within 1.2 eV of the vacuum is left out.", "r²SCAN+rVV10": {"clean_slab_over_the_whole_zone": {"highest_filled": -6.55, "lowest_empty": -1.76}, "free_adsorbate": {"highest_filled": -8.08}, "with_the_adsorbate_on_the_mesh": {"highest_filled": -6.84, "lowest_empty": -2.04, "shares_of_those_on_the_adsorbate": [0.01, 0.01]}}, "HSE06": {"clean_slab_over_the_whole_zone": {"highest_filled": -7.35, "lowest_empty": -1.57}, "free_adsorbate": {"highest_filled": -8.72}, "with_the_adsorbate_on_the_mesh": {"highest_filled": -7.65, "lowest_empty": -1.86, "shares_of_those_on_the_adsorbate": [0.02, 0.01]}}}, "runs_below": "They are those on the slab with its adsorbate, and any that ran out of memory. The references' had like inputs, and are left out with their warnings. The first steps were stopped after six on purpose, which the DFT code can call a failure.", "run_times": ["search for poses with the learned potential PET-MAD-S 1.6.0 and D3 (155 atoms): 1,673 s on 16 vCPUs (AMD EPYC).", "r²SCAN+rVV10 first steps from several poses in the DFT code, 2 runs (155 atoms): 254 to 755 s each on 8 vCPUs (AMD EPYC, Intel Xeon).", "r²SCAN+rVV10 relaxation, 2 runs (155 atoms): 188 to 327 s each on 8 vCPUs (Intel Xeon).", "r²SCAN+rVV10 forces at displaced structures, for vibrations, in the DFT code (155 atoms): 2,806 s on 8 vCPUs (Intel Xeon).", "r²SCAN+rVV10 single point, 4 runs (155 atoms): 98 to 215 s each on 8 vCPUs (AMD EPYC, Intel Xeon).", "rev-vdW-DF2 and RPBE single points (155 atoms): 37 s on 8 vCPUs (AMD EPYC).", "HSE06 single point (155 atoms): 450 s on 8 vCPUs (Intel Xeon).", "ωB97M-V single point (155 atoms): 610 s on 8 vCPUs (AMD EPYC)."]}